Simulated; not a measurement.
{"material": "amorphous ZnSnO₃", "defect": "interstitial C", "method": "These results are calculated by density functional theory, in the hybrid HSE06 unless a key names another functional. The film is modelled by 6 periodic cells, with no surface, which were chosen from 8 for a low energy and a wide gap. First the learned potential PET-MAD-S 1.6 quenched them from the melt at about 60 K/ps, with springs to keep hot anions from pairing. r²SCAN then aged each by keeping whichever of over 100 local disturbances lowered it, and r²SCAN+rVV10 relaxed it to zero stress. Plain r²SCAN then relaxed its atoms once more. Each site is a random hollow of a cell. The film only relaxes about the defect, and isn't melted or annealed with it, so an impurity that was there during growth may be bonded otherwise. The search can move the defect by a bond or more, and to another place at each charge. Our plane-wave PAW DFT code relaxed each charge at fixed volume and spin, first in r²SCAN (500 eV) from distorted starts and from the neighbouring charges' structures, and then in HSE06 (450 eV) from the best of those, at the k-point (¼, ¼, ¼), with Γ too for the band edges. Spin–orbit coupling and zero-point motion are left out. Charged cells have Kumagai and Oba's correction, and vertical levels that of Gake et al., both in our own code, with the film's dielectric constants from perturbation theory in r²SCAN, at Γ in one to three of its cells.", "known_error": "In our tests, mostly on vacancies, H and main-group guests in oxides and nitrides, a site's thermodynamic level in HSE06 moved by 0.05 eV in VASP at the same structures (root mean square), by 0.2 in a cell four times as large, and by 0.2 with 60% more starts, which moved a mean of six sites by 0.1. Most hardly moved, and a few by 1 eV or more. Those starts moved HSE06's vertical levels by 0.4 eV, and formation energies in both HSE06 and r²SCAN by 0.2, apart from two sites in Si₃N₄. Where we compared them, HSE06's gaps of such cells lay from about 1.5 eV under measured ones (SiO₂ and AlN) to about 1 over (Nb₂O₅), so whether a level near an edge is in a real film's gap isn't settled.", "check_against_measurements": "In HSE06, eleven vertical levels in amorphous oxides were 0.9 eV from measured absorption, photoemission and detrapping energies (root mean square), which misses our bar of 0.6, though an absorption also has the attraction that these leave out. The error in a change was 1.2 eV, against 2.1 for predicting none. HSE06's thermodynamic levels in two silicate glasses failed against redox potentials in melts: under 80% of pairs were in order, and changes were worse than predicting none. A melt compensates each charge and these cells don't, and the errors follow the defect's charge, by about 1 eV for each unit.", "definitions": "A level is the Fermi level at which two relaxed charges are equal in energy, whatever barrier lies between them. A vertical level keeps the atoms of its first charge, and has no attraction between electron and hole. Each method's edges are its own highest filled and lowest empty levels of the same cell with nothing added. They can be tail states, and they and the film's own traps can lie on the miscoordinated atoms that a fast quench leaves. U is the level at which a charge gains an electron less that at which it loses one. It is given only at sites where every carrier is on or beside the defect, and the spin on the C changes in both steps with no bond between anions made or broken, so its mean needn't be the difference of the mean levels. A carrier counts as spread if under about half of it lies in a sphere of 15 atoms' volume. So small a cell can't hold a shallow, hydrogen-like state. A state with no unpaired electron is spin-restricted. Each method has its own state of each charge, which is the lowest that it found, except that one with a spread carrier has to be 0.7 eV lower to count, and one with a carrier trapped elsewhere 0.5 eV. Charges that weren't tried can be lower, as the film itself can trap further carriers. A bond is any contact within 0.45 Å of the covalent radii's sum that no third atom bridges at over 80°. Formation energies have the Fermi level at the method's own valence edge, and exchange atoms with graphite. They leave out what the glass itself gained, where undoing the defect shows a gain. If the C held all the change, its formal valence would be the charge. An atom's spin or share is that in its Voronoi cell.", "charges_tried": ["+4", "+3", "+2", "+1", "0", "−1", "−2", "−3", "−4"], "site": "6 of 6", "place_angstrom": [0.25, 6.95, 10.83], "the_host_cells_atoms_by_number_of_bonds_in_r2scan": {"O": {"3": 43, "4": 20}, "Sn": {"5": 6, "6": 15}, "Zn": {"4": 16, "5": 5}}, "structure_before_relaxing_made_from_the_r2scan_host": {"lattice_angstrom": [[10.931, -0.06, -0.038], [-0.057, 10.764, -0.009], [-0.039, -0.009, 11.216]], "positions_angstrom": {"O1": [8.85, 0.82, 0.41], "O2": [0.03, 9.98, 2.48], "O3": [3.78, 0.92, 6.0], "O4": [9.13, 6.54, 5.35], "O5": [6.94, 2.47, 2.72], "O6": [0.09, 7.4, 3.5], "O7": [7.5, 9.18, 10.05], "O8": [3.66, 3.14, 4.32], "O9": [6.67, 7.82, 4.94], "O10": [1.49, 5.23, 7.82], "O11": [2.49, 6.38, 4.69], "O12": [9.9, 8.09, 0.79], "O13": [5.19, 1.1, 9.05], "O14": [1.04, 8.43, 9.97], "O15": [1.39, 2.72, 6.97], "O16": [0.16, 9.62, 6.33], "O17": [8.4, 1.33, 8.66], "O18": [10.15, 7.43, 7.9], "O19": [6.67, 2.05, 6.4], "O20": [10.23, 5.59, 9.91], "O21": [7.55, 6.45, 10.49], "O22": [5.57, 5.61, 3.37], "O23": [9.93, 2.51, 2.31], "O24": [7.69, 4.59, 1.11], "O25": [5.06, 8.12, 0.39], "O26": [9.46, 3.15, 10.82], "O27": [7.79, 9.44, 2.19], "O28": [5.07, 5.14, 11.92], "O29": [5.25, 8.93, 8.5], "O30": [4.6, 8.67, 2.99], "O31": [5.09, 5.97, 9.47], "O32": [0.3, 4.28, 4.61], "O33": [3.5, 3.14, 10.13], "O34": [3.05, 5.8, 2.16], "O35": [7.09, 6.81, 7.83], "O36": [1.99, 7.91, 7.73], "O37": [4.65, 6.7, 6.61], "O38": [9.16, 1.73, 5.3], "O39": [0.8, 2.66, 9.71], "O40": [2.32, 9.14, 4.65], "O41": [3.38, 0.27, -0.01], "O42": [0.52, 0.4, 0.07], "O43": [6.07, 10.71, 4.37], "O44": [2.33, 0.14, 8.51], "O45": [4.39, 9.18, 6.18], "O46": [8.46, 4.35, 4.12], "O47": [1.25, 1.35, 3.98], "O48": [6.56, 2.66, 10.96], "O49": [4.16, 3.8, 7.36], "O50": [7.84, 9.45, 6.82], "O51": [10.45, 5.29, 1.55], "O52": [6.58, 4.74, 5.91], "O53": [3.79, 0.43, 2.8], "O54": [4.28, 2.77, 1.44], "O55": [10.21, 10.38, 8.95], "O56": [8.44, 6.71, 2.8], "O57": [9.21, 9.49, 4.53], "O58": [6.89, 4.1, 8.69], "O59": [9.34, 4.28, 7.21], "O60": [1.84, 5.34, 10.55], "O61": [5.78, 0.16, 0.94], "O62": [2.3, 8.64, 1.45], "O63": [1.64, 3.3, 1.23], "Sn64": [4.01, 10.29, 4.56], "Sn65": [5.57, 5.25, 7.63], "Sn66": [2.43, 3.54, 8.43], "Sn67": [6.09, 7.77, 9.91], "Sn68": [9.93, 1.39, 9.9], "Sn69": [8.26, 2.65, 1.21], "Sn70": [8.15, 3.34, 5.93], "Sn71": [9.49, 8.31, 6.16], "Sn72": [0.61, 9.2, 0.56], "Sn73": [0.19, 4.24, 11.27], "Sn74": [0.83, 6.62, 9.08], "Sn75": [0.87, 9.58, 8.2], "Sn76": [7.26, 6.0, 4.41], "Sn77": [6.1, 8.25, 6.81], "Sn78": [6.52, 4.71, 10.6], "Sn79": [9.45, 8.53, 2.76], "Sn80": [2.96, 7.67, 6.04], "Sn81": [4.05, 9.67, 1.27], "Sn82": [3.22, 4.43, 0.62], "Sn83": [4.84, 1.62, 10.95], "Sn84": [10.13, 5.52, 3.56], "Zn85": [8.95, 6.29, 0.67], "Zn86": [6.49, 8.99, 3.42], "Zn87": [2.28, 2.12, 5.45], "Zn88": [10.54, 2.41, 4.13], "Zn89": [4.13, 10.63, 7.94], "Zn90": [0.66, 10.25, 4.46], "Zn91": [6.7, 2.13, 8.45], "Zn92": [7.51, 10.12, 0.45], "Zn93": [8.22, 10.15, 8.62], "Zn94": [5.88, 4.02, 2.28], "Zn95": [1.99, 7.36, 3.0], "Zn96": [-0.34, 0.94, 1.79], "Zn97": [8.82, 5.83, 8.37], "Zn98": [3.6, 5.01, 3.98], "Zn99": [4.89, 2.59, 5.84], "Zn100": [4.8, 6.81, 1.9], "Zn101": [5.79, 1.03, 2.75], "Zn102": [7.88, 0.27, 5.33], "Zn103": [1.96, 1.11, 10.2], "Zn104": [0.22, 4.29, 6.56], "Zn105": [2.72, 2.17, 2.69], "C106": [0.25, 6.95, 10.83]}}, "gap_in_hse06_ev": 2.66, "gap_in_r2scan_ev": 1.42, "levels": [{"charges": "+4/+3", "above_valence_edge_in_hse06_ev": 2.52, "below_conduction_edge_in_hse06_ev": 0.14, "above_valence_edge_in_r2scan_ev": 1.35}, {"charges": "+3/+2", "above_valence_edge_in_hse06_ev": 1.12, "below_conduction_edge_in_hse06_ev": 1.54, "above_valence_edge_in_r2scan_ev": 0.28}, {"charges": "+2/+1", "above_valence_edge_in_hse06_ev": 2.79, "below_conduction_edge_in_hse06_ev": -0.13, "above_valence_edge_in_r2scan_ev": 1.83, "notes_on_hse06": ["Here it lies above the conduction edge, so charge +1 is at best metastable.", "Here a carrier lies mainly on the film's atoms beyond the defect's first neighbours at charge +1, in a trap that the film has anyway or that the defect made."]}, {"charges": "+1/0", "above_valence_edge_in_hse06_ev": 2.48, "below_conduction_edge_in_hse06_ev": 0.18, "above_valence_edge_in_r2scan_ev": 1.59, "notes_on_hse06": ["Here a carrier lies mainly on the film's atoms beyond the defect's first neighbours at charge +1 and 0, in a trap that the film has anyway or that the defect made."]}, {"charges": "0/−1", "above_valence_edge_in_hse06_ev": 3.61, "below_conduction_edge_in_hse06_ev": -0.95, "above_valence_edge_in_r2scan_ev": 2.74, "notes_on_hse06": ["Here it lies above the conduction edge, so charge −1 is at best metastable.", "Here a carrier lies mainly on the film's atoms beyond the defect's first neighbours at charge 0, in a trap that the film has anyway or that the defect made."]}, {"charges": "−1/−2", "above_valence_edge_in_hse06_ev": 3.08, "below_conduction_edge_in_hse06_ev": -0.42, "above_valence_edge_in_r2scan_ev": 2.14, "notes_on_hse06": ["Here it lies above the conduction edge, so charge −2 is at best metastable.", "Here the spin changes on the atoms beside the C, and hardly on the C itself."]}, {"charges": "−2/−3", "above_valence_edge_in_hse06_ev": null, "below_conduction_edge_in_hse06_ev": null, "notes_on_hse06": ["Here there is no value, as a carrier is spread over the cell at charge −3."]}, {"charges": "−3/−4", "above_valence_edge_in_hse06_ev": null, "below_conduction_edge_in_hse06_ev": null, "notes_on_hse06": ["Here there is no value, as a carrier is spread over the cell at charge −3."]}, {"charges": "+4/+2", "above_valence_edge_in_hse06_ev": 1.82, "below_conduction_edge_in_hse06_ev": 0.84, "above_valence_edge_in_r2scan_ev": 0.81}, {"charges": "+2/0", "above_valence_edge_in_hse06_ev": 2.64, "below_conduction_edge_in_hse06_ev": 0.03, "above_valence_edge_in_r2scan_ev": 1.71, "notes_on_hse06": ["Here a carrier lies mainly on the film's atoms beyond the defect's first neighbours at charge 0, in a trap that the film has anyway or that the defect made."]}, {"charges": "0/−2", "above_valence_edge_in_hse06_ev": 3.35, "below_conduction_edge_in_hse06_ev": -0.68, "above_valence_edge_in_r2scan_ev": 2.44, "notes_on_hse06": ["Here it lies above the conduction edge, so charge −2 is at best metastable.", "Here a carrier lies mainly on the film's atoms beyond the defect's first neighbours at charge 0, in a trap that the film has anyway or that the defect made."]}, {"charges": "−2/−4", "above_valence_edge_in_hse06_ev": 3.73, "below_conduction_edge_in_hse06_ev": -1.07, "above_valence_edge_in_r2scan_ev": 2.73, "notes_on_hse06": ["Here it lies above the conduction edge, so charge −4 is at best metastable.", "Here a carrier lies mainly on the film's atoms beyond the defect's first neighbours at charge −4, in a trap that the film has anyway or that the defect made."]}], "vertical_levels": [{"from_charge": "+3", "to_charge": "+4", "above_valence_edge_in_hse06_ev": -0.48, "below_conduction_edge_in_hse06_ev": 3.15, "notes_on_hse06": ["Here it lies within the valence band."]}, {"from_charge": "+3", "to_charge": "+2", "above_valence_edge_in_hse06_ev": 2.66, "below_conduction_edge_in_hse06_ev": 0.0}, {"from_charge": "+2", "to_charge": "+3", "above_valence_edge_in_hse06_ev": -0.19, "below_conduction_edge_in_hse06_ev": 2.85, "notes_on_hse06": ["Here it lies within the valence band."]}, {"from_charge": "−2", "to_charge": "−1", "above_valence_edge_in_hse06_ev": 2.19, "below_conduction_edge_in_hse06_ev": 0.47}], "u_by_charge_in_hse06_ev": {"+3": -1.4}, "states_in_hse06": [{"charge": "+4", "unpaired_electrons": 0, "lowest_of_the_charges_tried_at_fermi_levels": "below 1.82 eV", "formation_energy_in_r2scan_ev": -3.24, "correction_included_in_hse06_ev": 1.91, "bonds_of_the_added_C": "O at 1.28, O at 1.28, O at 1.28 Å", "other_minima": [{"uncorrected_energy_over_this_in_hse06_ev": 0.24, "unpaired_electrons": 0}], "unpaired_electrons_tried_in_either_method": [0], "starts": {"HSE06": 2, "r²SCAN": 13}, "largest_force_ev_per_angstrom": 0.019, "relaxed_positions_of_atoms_that_moved_over_0.15_angstrom": {"O2": [-0.45, 9.89, 1.95], "O4": [9.13, 6.67, 5.63], "O5": [7.21, 2.45, 2.69], "O10": [1.35, 5.18, 7.89], "O11": [2.52, 6.46, 4.54], "O12": [10.3, 7.5, 0.67], "O13": [5.67, 0.91, 9.01], "O14": [1.3, 8.33, 9.93], "O15": [1.49, 2.65, 7.17], "O16": [-0.14, 9.97, 6.85], "O17": [8.55, 1.19, 8.48], "O18": [9.98, 7.37, 8.03], "O20": [10.56, 5.9, 10.33], "O21": [7.45, 6.57, 10.64], "O23": [10.26, 2.65, 2.0], "O26": [9.51, 3.23, 10.69], "O27": [7.8, 8.73, 2.0], "O32": [0.3, 4.22, 4.76], "O33": [3.62, 2.76, 10.16], "O34": [3.1, 5.67, 2.04], "O36": [1.77, 7.98, 7.49], "O38": [9.03, 1.73, 5.17], "O39": [0.79, 2.41, 9.87], "O40": [2.17, 9.33, 4.82], "O41": [3.81, 0.0, -0.29], "O42": [1.35, 0.48, 0.67], "O44": [2.5, 0.25, 8.53], "O46": [8.5, 4.43, 4.28], "O47": [0.99, 1.27, 4.11], "O48": [6.74, 2.68, 10.85], "O49": [4.12, 3.84, 7.51], "O50": [7.67, 9.57, 6.82], "O51": [10.83, 5.41, 1.23], "O54": [4.6, 2.66, 1.44], "O55": [10.69, 10.28, 9.78], "O56": [8.62, 6.6, 3.05], "O57": [9.56, 9.44, 4.63], "O60": [1.96, 4.74, 10.44], "O61": [5.97, 0.09, 1.08], "O63": [1.94, 3.17, 1.46], "Sn66": [2.43, 3.59, 8.66], "Sn69": [8.4, 2.65, 1.12], "Sn71": [9.38, 8.53, 6.45], "Sn72": [0.68, 9.38, 0.36], "Sn73": [0.38, 3.68, 11.51], "Sn74": [0.78, 6.75, 8.85], "Sn75": [1.06, 9.72, 8.38], "Sn79": [9.57, 8.46, 2.92], "Sn82": [3.43, 4.22, 0.59], "Sn83": [5.15, 1.45, 10.93], "Sn84": [10.17, 5.67, 4.17], "Zn85": [7.98, 6.64, 1.23], "Zn88": [10.36, 2.51, 4.02], "Zn90": [0.5, 10.36, 4.99], "Zn91": [6.93, 2.31, 8.51], "Zn92": [7.69, 10.06, 0.57], "Zn93": [7.27, 10.41, 8.72], "Zn94": [6.07, 3.98, 2.23], "Zn95": [2.03, 7.25, 2.78], "Zn96": [0.37, 0.97, 2.2], "Zn97": [8.67, 5.86, 7.76], "Zn99": [4.79, 2.64, 5.99], "Zn102": [7.6, 0.43, 5.51], "Zn103": [2.25, 1.09, 10.34], "Zn104": [0.2, 3.99, 6.74], "Zn105": [3.06, 2.22, 2.75], "C106": [-0.38, 6.35, 11.59]}}, {"charge": "+3", "unpaired_electrons": 1, "carriers": "on or beside the defect", "formation_energy_in_r2scan_ev": -1.89, "correction_included_in_hse06_ev": 1.19, "bonds_of_the_added_C": "O at 1.19, O at 1.26, Zn at 2.19 Å", "atoms_with_most_spin": [{"atom": "C106", "spin": 0.38}, {"atom": "O20", "spin": 0.24, "from_the_added_atom_angstrom": 1.2, "bonds": "C at 1.19 Å"}, {"atom": "O18", "spin": 0.12, "from_the_added_atom_angstrom": 1.3, "bonds": "C at 1.26, Sn at 2.25, Sn at 2.40 Å"}, {"atom": "Zn97", "spin": 0.11, "from_the_added_atom_angstrom": 2.2, "bonds": "O at 1.91, O at 2.01, C at 2.19, O at 2.21, O at 2.31 Å"}], "other_minima": [{"uncorrected_energy_over_this_in_hse06_ev": 0.29, "unpaired_electrons": 1}], "unpaired_electrons_tried_in_either_method": [1], "starts": {"HSE06": 2, "r²SCAN": 28}, "largest_force_ev_per_angstrom": 0.05, "relaxed_positions_of_atoms_that_moved_over_0.15_angstrom": {"O1": [9.0, 0.89, 0.34], "O4": [9.05, 6.56, 5.66], "O5": [7.14, 2.4, 2.69], "O6": [0.02, 7.49, 3.67], "O10": [1.49, 5.08, 8.15], "O14": [1.24, 8.27, 9.97], "O16": [0.13, 9.45, 6.32], "O18": [9.95, 7.8, 8.11], "O20": [10.16, 6.21, 9.7], "O21": [7.35, 6.54, 10.69], "O23": [10.19, 2.61, 2.1], "O26": [9.64, 3.32, 10.78], "O28": [5.07, 5.25, 11.74], "O31": [4.09, 6.2, 9.23], "O32": [0.17, 4.31, 4.76], "O35": [6.68, 6.86, 8.1], "O36": [1.96, 7.79, 7.63], "O37": [4.6, 6.69, 6.41], "O38": [9.13, 1.73, 5.11], "O39": [0.94, 2.43, 9.8], "O42": [0.58, 0.17, 0.07], "O44": [2.32, -0.04, 8.45], "O48": [6.71, 2.66, 10.93], "O49": [4.03, 3.7, 7.35], "O51": [10.46, 5.38, 1.77], "O52": [6.69, 4.91, 6.17], "O54": [4.53, 2.81, 1.46], "O56": [8.43, 6.78, 2.99], "O57": [9.09, 9.6, 4.48], "O58": [6.57, 4.29, 8.77], "O59": [9.27, 4.09, 7.21], "O60": [1.71, 5.24, 10.9], "O63": [1.87, 3.16, 1.43], "Sn65": [5.15, 5.3, 7.7], "Sn66": [2.37, 3.32, 8.53], "Sn67": [6.11, 7.96, 9.94], "Sn68": [10.03, 1.48, 9.81], "Sn71": [9.33, 8.45, 6.06], "Sn72": [0.66, 9.03, 0.56], "Sn73": [0.25, 4.04, 11.89], "Sn74": [2.13, 6.55, 9.32], "Sn75": [0.83, 9.43, 8.21], "Sn76": [7.15, 6.02, 4.5], "Sn78": [6.63, 4.69, 10.71], "Sn84": [10.08, 5.63, 3.78], "Zn85": [8.81, 6.34, 0.92], "Zn94": [6.0, 3.96, 2.35], "Zn96": [-0.19, 0.89, 1.72], "Zn97": [8.16, 5.58, 7.69], "Zn103": [1.99, 0.8, 10.17], "Zn104": [0.21, 4.28, 6.73], "Zn105": [2.82, 2.12, 2.82], "C106": [-1.25, 6.8, 8.79]}}, {"charge": "+2", "unpaired_electrons": 0, "carriers": "on or beside the defect", "lowest_of_the_charges_tried_at_fermi_levels": "above 1.82 eV and below 2.64 eV", "formation_energy_in_r2scan_ev": -1.61, "correction_included_in_hse06_ev": 0.5, "bonds_of_the_added_C": "O at 1.24, O at 1.32, Zn at 2.00 Å", "other_minima": [{"uncorrected_energy_over_this_in_hse06_ev": 0.27, "unpaired_electrons": 0}], "unpaired_electrons_tried_in_either_method": [0, 2], "starts": {"HSE06": 2, "r²SCAN": 33}, "largest_force_ev_per_angstrom": 0.013, "relaxed_positions_of_atoms_that_moved_over_0.15_angstrom": {"O1": [8.97, 0.89, 0.29], "O4": [9.06, 6.57, 5.6], "O5": [7.17, 2.35, 2.7], "O6": [0.02, 7.52, 3.69], "O10": [1.51, 5.0, 8.05], "O14": [1.35, 8.4, 10.02], "O18": [10.04, 7.86, 8.03], "O20": [10.61, 6.28, 9.44], "O21": [7.4, 6.51, 10.72], "O23": [10.22, 2.63, 2.12], "O24": [7.78, 4.53, 1.22], "O26": [9.67, 3.34, 10.82], "O28": [5.07, 5.27, 11.66], "O31": [3.89, 6.1, 9.22], "O32": [0.17, 4.33, 4.78], "O35": [6.58, 6.82, 8.17], "O36": [1.89, 7.77, 7.61], "O37": [4.57, 6.68, 6.43], "O38": [9.09, 1.76, 5.14], "O39": [0.95, 2.4, 9.73], "O42": [0.64, 0.29, 0.19], "O44": [2.31, -0.03, 8.42], "O48": [6.72, 2.64, 10.93], "O49": [4.06, 3.65, 7.35], "O51": [10.44, 5.42, 1.82], "O52": [6.61, 4.86, 6.16], "O54": [4.55, 2.85, 1.43], "O56": [8.4, 6.81, 2.99], "O57": [9.02, 9.57, 4.52], "O58": [6.59, 4.29, 8.79], "O59": [9.23, 4.06, 7.24], "O60": [1.65, 5.21, 10.92], "O63": [1.89, 3.14, 1.42], "Sn65": [5.1, 5.29, 7.75], "Sn66": [2.37, 3.26, 8.47], "Sn67": [6.15, 7.93, 9.98], "Sn69": [8.41, 2.59, 1.17], "Sn71": [9.35, 8.44, 6.1], "Sn73": [0.25, 4.07, 11.97], "Sn74": [1.9, 6.51, 9.3], "Sn75": [0.81, 9.42, 8.22], "Sn76": [7.14, 6.01, 4.54], "Sn78": [6.67, 4.66, 10.74], "Sn84": [10.07, 5.67, 3.84], "Zn85": [8.8, 6.35, 0.98], "Zn92": [7.64, 10.21, 0.44], "Zn94": [6.04, 3.92, 2.38], "Zn96": [0.32, 1.04, 1.98], "Zn97": [8.26, 5.56, 8.01], "Zn101": [6.0, 0.91, 2.69], "Zn103": [2.0, 0.78, 10.15], "Zn104": [0.16, 4.22, 6.76], "Zn105": [3.04, 2.19, 2.76], "C106": [-1.16, 6.78, 8.68]}}, {"charge": "+1", "unpaired_electrons": 1, "carriers": "some trapped elsewhere in the film", "formation_energy_in_r2scan_ev": 0.22, "correction_included_in_hse06_ev": 0.21, "bonds_of_the_added_C": "O at 1.25, O at 1.31, Zn at 1.96 Å", "atoms_with_most_spin": [{"atom": "Sn74", "spin": 0.45, "from_the_added_atom_angstrom": 3.0, "bonds": "O at 2.04, O at 2.13, O at 2.13, O at 2.15, O at 2.19 Å"}], "other_minima": [{"uncorrected_energy_over_this_in_hse06_ev": 0.27, "unpaired_electrons": 1, "carriers": "some spread over the cell"}], "unpaired_electrons_tried_in_either_method": [1], "starts": {"HSE06": 3, "r²SCAN": 43}, "largest_force_ev_per_angstrom": 0.047, "relaxed_positions_of_atoms_that_moved_over_0.15_angstrom": {"O4": [9.09, 6.57, 5.53], "O5": [7.07, 2.44, 2.63], "O6": [0.03, 7.51, 3.63], "O10": [1.63, 5.12, 8.08], "O14": [1.26, 8.6, 10.0], "O18": [10.05, 7.85, 8.02], "O20": [10.64, 6.37, 9.53], "O21": [7.43, 6.54, 10.66], "O23": [10.08, 2.65, 2.1], "O26": [9.65, 3.3, 10.76], "O35": [6.91, 6.85, 7.87], "O36": [1.9, 7.84, 7.63], "O38": [9.12, 1.72, 5.04], "O39": [0.97, 2.43, 9.72], "O44": [2.3, 0.03, 8.35], "O51": [10.42, 5.4, 1.77], "O54": [4.43, 2.72, 1.49], "O56": [8.4, 6.79, 2.93], "O57": [8.99, 9.54, 4.46], "O59": [9.37, 4.04, 7.11], "O60": [1.62, 5.11, 10.97], "O63": [1.81, 3.13, 1.52], "Sn66": [2.46, 3.37, 8.52], "Sn68": [10.05, 1.48, 9.82], "Sn69": [8.26, 2.68, 1.05], "Sn70": [8.15, 3.27, 5.79], "Sn71": [9.32, 8.44, 6.07], "Sn73": [0.2, 4.0, 11.97], "Sn74": [1.83, 6.62, 9.45], "Sn82": [3.27, 4.32, 0.74], "Sn84": [10.09, 5.65, 3.78], "Zn85": [8.79, 6.33, 0.89], "Zn97": [8.45, 5.46, 8.05], "Zn103": [1.96, 0.79, 10.1], "Zn104": [0.31, 4.29, 6.68], "Zn105": [2.82, 2.09, 2.84], "C106": [-1.1, 6.78, 8.68]}}, {"charge": "0", "unpaired_electrons": 0, "carriers": "some trapped elsewhere in the film", "lowest_of_the_charges_tried_at_fermi_levels": "above 2.64 eV", "formation_energy_in_r2scan_ev": 1.81, "bonds_of_the_added_C": "O at 1.23, O at 1.34, Zn at 1.97 Å", "trapped_pairs": [{"what": "a pair of electrons", "mainly_on": [{"atom": "Sn74", "share": 0.39, "from_the_added_atom_angstrom": 3.2, "bonds": "O at 2.16, O at 2.27, O at 2.29, O at 2.32, O at 2.33 Å"}]}], "other_minima": [{"uncorrected_energy_over_this_in_hse06_ev": 0.54, "unpaired_electrons": 0, "carriers": "on or beside the defect"}], "unpaired_electrons_tried_in_either_method": [0, 2], "starts": {"HSE06": 2, "r²SCAN": 41}, "largest_force_ev_per_angstrom": 0.025, "relaxed_positions_of_atoms_that_moved_over_0.15_angstrom": {"O4": [9.09, 6.57, 5.52], "O6": [0.04, 7.52, 3.64], "O10": [1.6, 5.16, 8.06], "O14": [1.29, 8.77, 9.98], "O18": [10.06, 7.89, 8.01], "O20": [10.71, 6.5, 9.59], "O21": [7.46, 6.54, 10.67], "O23": [10.06, 2.65, 2.14], "O26": [9.63, 3.29, 10.8], "O36": [1.9, 7.9, 7.59], "O38": [9.12, 1.72, 5.05], "O39": [0.96, 2.41, 9.71], "O44": [2.3, 0.07, 8.29], "O51": [10.41, 5.39, 1.8], "O54": [4.43, 2.71, 1.49], "O56": [8.41, 6.79, 2.93], "O57": [8.95, 9.51, 4.47], "O59": [9.38, 4.05, 7.1], "O60": [1.58, 4.98, 10.98], "O63": [1.81, 3.11, 1.6], "Sn66": [2.41, 3.43, 8.55], "Sn68": [10.05, 1.49, 9.84], "Sn71": [9.32, 8.44, 6.09], "Sn73": [0.2, 3.97, 12.01], "Sn74": [2.1, 6.69, 9.5], "Sn82": [3.25, 4.3, 0.74], "Sn84": [10.1, 5.66, 3.79], "Zn85": [8.82, 6.33, 0.9], "Zn87": [2.31, 2.02, 5.57], "Zn97": [8.53, 5.48, 8.1], "Zn103": [1.95, 0.75, 10.07], "Zn104": [0.34, 4.35, 6.7], "Zn105": [2.82, 2.08, 2.89], "C106": [-1.03, 6.81, 8.73]}}, {"charge": "−1", "unpaired_electrons": 1, "carriers": "on or beside the defect", "formation_energy_in_r2scan_ev": 4.55, "correction_included_in_hse06_ev": 0.01, "bonds_of_the_added_C": "O at 1.25, O at 1.27, Sn at 2.17 Å", "shortest_new_or_shortened_unbridged_contacts_between_the_films_cations": ["Sn66–Sn74 at 2.95 Å"], "atoms_with_most_spin": [{"atom": "Sn74", "spin": 0.4, "from_the_added_atom_angstrom": 2.2, "bonds": "O at 2.09, C at 2.17, O at 2.21, O at 2.22, Sn at 2.95 Å"}, {"atom": "Sn66", "spin": 0.13, "from_the_added_atom_angstrom": 3.4, "bonds": "O at 2.02, O at 2.03, O at 2.10, Sn at 2.95 Å"}], "unpaired_electrons_tried_in_either_method": [1, 3], "starts": {"HSE06": 1, "r²SCAN": 44}, "largest_force_ev_per_angstrom": 0.025, "relaxed_positions_of_atoms_that_moved_over_0.15_angstrom": {"O10": [0.14, 5.94, 7.44], "O11": [2.48, 6.31, 4.83], "O14": [1.18, 8.5, 10.04], "O15": [1.57, 3.03, 7.21], "O16": [0.23, 9.55, 6.19], "O18": [9.86, 8.34, 8.07], "O20": [10.06, 5.74, 9.36], "O21": [7.5, 6.49, 10.65], "O23": [10.08, 2.56, 2.05], "O26": [9.33, 3.43, 10.79], "O33": [3.52, 3.14, 10.28], "O34": [3.09, 5.76, 2.3], "O38": [9.1, 1.65, 4.96], "O39": [0.66, 2.55, 10.15], "O40": [2.43, 9.06, 4.58], "O42": [0.69, 0.22, 0.28], "O44": [2.25, 0.02, 8.42], "O47": [1.29, 1.36, 4.23], "O49": [4.45, 3.72, 7.4], "O50": [7.72, 9.55, 6.8], "O51": [10.37, 5.24, 1.67], "O54": [4.44, 2.73, 1.57], "O55": [10.41, 10.72, 9.01], "O57": [8.98, 9.42, 4.52], "O59": [9.27, 3.84, 7.07], "O60": [1.62, 5.16, 11.1], "O63": [1.78, 3.16, 1.64], "Sn66": [2.77, 3.99, 8.52], "Sn68": [9.79, 1.66, 9.78], "Sn70": [8.11, 3.21, 5.64], "Sn72": [0.7, 9.09, 0.63], "Sn73": [0.19, 3.85, 11.78], "Sn74": [2.05, 6.67, 9.53], "Sn75": [0.72, 9.45, 8.19], "Sn82": [3.24, 4.31, 0.84], "Zn85": [8.88, 6.28, 0.82], "Zn87": [2.26, 2.06, 5.76], "Zn88": [10.61, 2.38, 3.98], "Zn93": [8.55, 9.95, 8.64], "Zn96": [-0.45, 0.8, 1.68], "Zn97": [8.63, 5.39, 8.06], "Zn103": [1.81, 0.91, 10.1], "Zn105": [2.76, 2.11, 2.96], "C106": [0.14, 6.06, 8.7]}}, {"charge": "−2", "unpaired_electrons": 0, "carriers": "on or beside the defect", "formation_energy_in_r2scan_ev": 6.68, "correction_included_in_hse06_ev": 0.29, "bonds_of_the_added_C": "O at 1.27, O at 1.28, Sn at 2.27 Å", "shortest_new_or_shortened_unbridged_contacts_between_the_films_cations": ["Sn66–Sn74 at 3.09 Å"], "other_minima": [{"uncorrected_energy_over_this_in_hse06_ev": -0.38, "unpaired_electrons": 0, "carriers": "some trapped elsewhere in the film"}], "unpaired_electrons_tried_in_either_method": [0, 2], "starts": {"HSE06": 2, "r²SCAN": 48}, "largest_force_ev_per_angstrom": 0.021, "relaxed_positions_of_atoms_that_moved_over_0.15_angstrom": {"O1": [8.86, 0.95, 0.33], "O2": [0.0, 10.01, 2.63], "O10": [0.29, 6.01, 7.43], "O14": [1.06, 8.6, 10.0], "O15": [1.55, 3.01, 7.17], "O16": [0.17, 9.62, 6.18], "O18": [9.82, 8.37, 8.05], "O20": [10.22, 5.75, 9.34], "O23": [10.06, 2.58, 2.07], "O24": [7.57, 4.62, 1.2], "O26": [9.3, 3.45, 10.8], "O31": [5.25, 5.97, 9.44], "O33": [3.49, 3.07, 10.31], "O34": [3.1, 5.76, 2.29], "O36": [2.12, 8.09, 7.72], "O38": [9.12, 1.67, 4.98], "O39": [0.62, 2.56, 10.15], "O42": [0.72, 0.28, 0.32], "O44": [2.22, 0.09, 8.41], "O47": [1.28, 1.36, 4.22], "O49": [4.5, 3.68, 7.42], "O50": [7.69, 9.58, 6.79], "O51": [10.36, 5.25, 1.68], "O54": [4.44, 2.72, 1.59], "O55": [10.37, 10.76, 9.01], "O57": [8.93, 9.43, 4.5], "O58": [7.05, 4.16, 8.72], "O59": [9.29, 3.91, 7.08], "O60": [1.6, 5.12, 11.12], "O63": [1.77, 3.14, 1.66], "Sn65": [5.72, 5.26, 7.59], "Sn66": [2.74, 4.02, 8.5], "Sn68": [9.75, 1.69, 9.77], "Sn70": [8.13, 3.24, 5.67], "Sn73": [0.19, 3.86, 11.78], "Sn74": [2.24, 6.84, 9.65], "Sn75": [0.69, 9.5, 8.18], "Sn82": [3.22, 4.29, 0.81], "Zn85": [8.9, 6.29, 0.82], "Zn87": [2.24, 2.01, 5.77], "Zn88": [10.62, 2.41, 4.0], "Zn89": [4.03, 10.54, 8.07], "Zn93": [8.53, 9.98, 8.63], "Zn96": [-0.44, 0.84, 1.69], "Zn97": [8.7, 5.46, 8.13], "Zn101": [5.69, 1.16, 2.68], "Zn103": [1.82, 0.96, 10.1], "Zn105": [2.75, 2.11, 2.97], "C106": [0.32, 6.1, 8.7]}}, {"charge": "−3", "unpaired_electrons": 1, "carriers": "some spread over the cell", "bonds_of_the_added_C": "O at 1.27, O at 1.28, Zn at 1.97 Å", "shortest_new_or_shortened_unbridged_contacts_between_the_films_cations": ["Sn66–Sn74 at 3.08 Å"], "atoms_with_most_spin": [{"atom": "Sn81", "spin": 0.02, "from_the_added_atom_angstrom": 6.9, "bonds": "O at 2.05, O at 2.05, O at 2.06, O at 2.07, O at 2.11, O at 2.17 Å"}], "other_minima": [{"uncorrected_energy_over_this_in_hse06_ev": 0.23, "unpaired_electrons": 1}, {"uncorrected_energy_over_this_in_hse06_ev": 0.35, "unpaired_electrons": 1}], "unpaired_electrons_tried_in_either_method": [1], "starts": {"HSE06": 3, "r²SCAN": 45}, "largest_force_ev_per_angstrom": 0.039, "relaxed_positions_of_atoms_that_moved_over_0.15_angstrom": {"O1": [8.91, 0.95, 0.34], "O3": [3.68, 0.95, 5.63], "O4": [9.13, 6.6, 5.5], "O5": [7.05, 2.35, 2.8], "O8": [4.16, 3.25, 4.02], "O10": [0.41, 5.7, 8.07], "O11": [2.46, 6.28, 4.83], "O12": [10.02, 8.18, 0.81], "O14": [1.18, 8.7, 9.97], "O15": [1.51, 2.97, 7.24], "O16": [0.11, 9.74, 6.21], "O17": [8.28, 1.27, 8.55], "O18": [9.79, 8.39, 8.04], "O19": [6.65, 2.01, 6.21], "O20": [10.65, 6.25, 9.98], "O23": [10.07, 2.6, 2.11], "O24": [7.49, 4.55, 1.28], "O26": [9.29, 3.49, 10.84], "O29": [5.12, 8.77, 8.59], "O33": [3.33, 2.8, 10.26], "O38": [9.09, 1.66, 4.96], "O39": [0.56, 2.59, 10.15], "O40": [2.34, 9.02, 4.53], "O41": [3.57, -0.05, -0.45], "O42": [0.97, 0.39, 0.41], "O43": [5.98, 10.75, 4.2], "O44": [2.18, 0.18, 8.22], "O47": [1.25, 1.36, 4.47], "O49": [4.47, 3.66, 7.34], "O50": [7.63, 9.62, 6.79], "O53": [3.63, 0.34, 2.68], "O54": [4.51, 2.59, 1.41], "O55": [10.37, 10.75, 9.14], "O57": [8.94, 9.47, 4.46], "O59": [9.28, 3.87, 7.02], "O60": [1.69, 4.95, 11.11], "O62": [2.37, 8.51, 1.45], "O63": [1.79, 3.08, 1.81], "Sn64": [4.02, 10.19, 4.42], "Sn66": [2.75, 3.96, 8.51], "Sn68": [9.7, 1.74, 9.77], "Sn70": [8.1, 3.24, 5.61], "Sn71": [9.34, 8.49, 6.12], "Sn72": [0.76, 9.24, 0.59], "Sn73": [0.22, 3.8, 11.86], "Sn74": [2.12, 6.75, 9.64], "Sn75": [0.63, 9.51, 8.19], "Sn82": [3.24, 4.14, 0.9], "Zn85": [9.33, 6.4, 0.34], "Zn87": [1.98, 1.33, 6.42], "Zn89": [3.97, 10.34, 8.65], "Zn91": [6.62, 2.15, 8.23], "Zn93": [8.51, 10.01, 8.62], "Zn94": [5.88, 3.95, 2.47], "Zn97": [8.57, 5.39, 8.11], "Zn98": [3.73, 5.09, 4.08], "Zn99": [4.81, 2.52, 5.72], "Zn101": [5.58, 1.18, 2.64], "Zn102": [7.7, 0.3, 5.27], "Zn105": [2.7, 2.09, 3.3], "C106": [-0.59, 5.89, 8.86]}}, {"charge": "−4", "unpaired_electrons": 0, "carriers": "some trapped elsewhere in the film", "formation_energy_in_r2scan_ev": 12.14, "correction_included_in_hse06_ev": 0.86, "bonds_of_the_added_C": "O at 1.24, O at 1.28, Sn at 2.21 Å", "shortest_new_or_shortened_unbridged_contacts_between_the_films_cations": ["Sn74–Zn97 at 2.58 Å", "Sn68–Zn97 at 2.75 Å"], "trapped_pairs": [{"what": "a pair of electrons", "mainly_on": [{"atom": "Sn74", "share": 0.22, "from_the_added_atom_angstrom": 3.3, "bonds": "O at 2.00, O at 2.03, O at 2.04, Zn at 2.58 Å"}, {"atom": "O59", "share": 0.12, "from_the_added_atom_angstrom": 5.4, "bonds": "Sn at 1.96, Zn at 2.00, Zn at 2.07 Å"}, {"atom": "Zn97", "share": 0.11, "from_the_added_atom_angstrom": 4.3, "bonds": "O at 1.96, O at 2.00, O at 2.03, Sn at 2.58, Sn at 2.75 Å"}]}, {"what": "a pair of electrons", "mainly_on": [{"atom": "Sn66", "share": 0.36, "from_the_added_atom_angstrom": 3.4, "bonds": "O at 2.05, O at 2.12, O at 2.21 Å"}, {"atom": "O15", "share": 0.12, "from_the_added_atom_angstrom": 4.9, "bonds": "Zn at 1.89, Zn at 1.92, Sn at 2.05 Å"}]}, {"what": "a pair of electrons", "mainly_on": [{"atom": "Sn68", "share": 0.34, "from_the_added_atom_angstrom": 5.2, "bonds": "O at 2.03, O at 2.05, O at 2.32, Zn at 2.75 Å"}]}], "other_minima": [{"uncorrected_energy_over_this_in_hse06_ev": 0.39, "unpaired_electrons": 0, "carriers": "some spread over the cell"}], "unpaired_electrons_tried_in_either_method": [0], "starts": {"HSE06": 2, "r²SCAN": 41}, "largest_force_ev_per_angstrom": 0.023, "relaxed_positions_of_atoms_that_moved_over_0.15_angstrom": {"O1": [8.72, 0.73, 0.34], "O2": [-0.19, 10.24, 2.61], "O3": [3.77, 0.73, 6.09], "O4": [9.22, 6.64, 5.41], "O5": [7.07, 2.34, 2.66], "O8": [4.05, 3.16, 4.27], "O9": [6.78, 7.86, 5.08], "O10": [1.05, 6.35, 6.97], "O11": [2.64, 6.37, 4.72], "O12": [9.96, 7.86, 0.78], "O13": [5.02, 1.08, 8.98], "O14": [0.74, 7.98, 9.37], "O15": [1.88, 3.25, 7.09], "O16": [-0.09, 9.78, 6.09], "O17": [8.23, 1.48, 8.56], "O18": [9.75, 8.17, 7.77], "O19": [6.68, 2.12, 6.25], "O20": [11.78, 5.04, 10.7], "O21": [7.51, 6.48, 10.74], "O22": [5.73, 5.67, 3.47], "O23": [10.02, 2.37, 2.05], "O24": [7.74, 4.46, 1.19], "O26": [9.36, 3.51, 10.71], "O27": [7.66, 9.03, 1.94], "O28": [5.2, 5.05, 12.12], "O29": [5.06, 8.93, 8.56], "O31": [5.21, 5.85, 9.57], "O33": [3.46, 3.15, 10.37], "O34": [3.21, 5.68, 2.34], "O35": [6.98, 7.04, 7.97], "O36": [2.39, 8.88, 7.56], "O37": [4.54, 6.58, 6.83], "O38": [9.1, 1.69, 5.1], "O39": [0.46, 1.94, 10.91], "O41": [3.42, 0.11, -0.2], "O42": [0.75, -0.69, -0.13], "O43": [5.9, 10.8, 4.25], "O44": [1.89, 0.46, 8.28], "O45": [4.39, 8.86, 5.87], "O47": [1.28, 1.42, 4.54], "O49": [4.7, 3.67, 7.58], "O50": [7.56, 9.71, 6.79], "O51": [10.47, 5.18, 1.74], "O52": [6.84, 4.87, 6.02], "O53": [3.55, 0.37, 2.82], "O54": [4.46, 2.56, 1.51], "O55": [10.12, 10.62, 8.81], "O57": [8.71, 9.52, 4.29], "O58": [7.19, 4.21, 8.79], "O59": [9.6, 4.04, 6.99], "O60": [2.8, 5.98, 11.07], "O62": [2.38, 8.48, 1.5], "O63": [1.85, 3.29, 1.79], "Sn64": [3.93, 10.17, 4.51], "Sn65": [5.84, 5.33, 7.69], "Sn66": [2.91, 4.28, 8.54], "Sn68": [10.22, 1.88, 8.88], "Sn69": [8.2, 2.49, 1.01], "Sn70": [8.23, 3.32, 5.79], "Sn71": [9.14, 8.58, 5.95], "Sn72": [0.87, 8.18, 0.18], "Sn73": [0.08, 3.59, 12.02], "Sn74": [-0.34, 6.54, 8.44], "Sn75": [0.57, 9.57, 8.02], "Sn76": [7.38, 6.09, 4.5], "Sn77": [5.96, 8.34, 6.87], "Sn79": [9.49, 8.63, 2.6], "Sn80": [2.77, 7.49, 6.28], "Sn82": [3.42, 4.21, 0.94], "Sn84": [10.2, 5.65, 3.68], "Zn85": [8.86, 6.17, 0.95], "Zn86": [6.59, 9.09, 3.48], "Zn87": [1.96, 1.49, 6.44], "Zn88": [10.56, 2.3, 3.96], "Zn89": [3.79, 10.47, 8.06], "Zn91": [6.49, 2.18, 8.34], "Zn93": [8.18, 10.31, 8.66], "Zn94": [6.21, 4.07, 2.48], "Zn95": [2.1, 7.52, 3.21], "Zn96": [-0.36, 0.48, 0.96], "Zn97": [9.14, 4.41, 8.91], "Zn98": [3.82, 5.03, 4.1], "Zn99": [4.74, 2.49, 5.94], "Zn101": [5.51, 1.26, 2.7], "Zn102": [7.58, 0.46, 5.33], "Zn103": [1.75, 0.69, 10.24], "Zn104": [0.59, 4.47, 6.36], "Zn105": [2.65, 2.17, 3.28], "C106": [1.57, 6.11, 11.06]}}]}